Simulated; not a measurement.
{"formula": "Pb2Nb2O3(SeO3)4", "space_group": "C2/c", "property": "effective masses", "method": {"name": "r²SCAN without spin–orbit coupling or phonons, as the bare bands' conductivity masses, averaged over each edge's carriers at 300 K", "program": "The DFT code and BoltzTraP2 26.3.1"}, "notes": ["A carrier's mass is the harmonic mean over directions.", "The distance to the next band is the least at one k-point, among the states within 0.1 eV of the edge.", "A density-of-states mass gives the effective density of states at 300 K, and can lie under the conductivity mass where a band isn't parabolic.", "Spin–orbit coupling on its heavy atoms can change the masses markedly.", "Values are capped at 50 mₑ. A heavier mass is only rough, and the interpolation's noise can make it far too light.", "Coordinates of k are in the reciprocal axes of the conventional cell.", "The remaining notes are on the crystal's structure and ground state.", "In a wide-gap oxide of Ti, V, Nb, Ta, Mo or W, the gap in r²SCAN is typically 0 to 15% below the measured edge of absorption, by our tests."], "caution": "Some of these results are doubtful; see the notes after them.", "values": {"electron_mass_mₑ": 15, "electron_masses_by_direction_mₑ": {"at 17° from the normal to the ab plane": 10, "at 17° from a": 15, "along b": 31}, "electron_density_of_states_mass_mₑ": 10, "effective_density_of_conduction_states_at_300_K_per_cm3": 8.2e+20, "conduction_bottom_at": "near k = (0, 0.25, 0)", "distance_to_the_next_conduction_band_eV": 0.0, "hole_mass_mₑ": 5.9, "hole_masses_by_direction_mₑ": {"along b": 2.7, "at 2° from c": 8.4, "at 2° from the normal to the bc plane": "over 50"}, "hole_density_of_states_mass_mₑ": 9.1, "effective_density_of_valence_states_at_300_K_per_cm3": 6.8e+20, "valence_top_at": "near k = (0.47, 0.42, −0.15)", "distance_to_the_next_valence_band_eV": 0.0}, "structure": {"cell": {"a": 26.686, "b": 7.062, "c": 7.706, "beta": 94.37}, "sites": [["Pb", "8f", 0.2033, 0.1111, 0.3125], ["Nb", "8f", 0.071, 0.492, 0.2385], ["Se", "8f", 0.0797, 0.0754, 0.5147], ["Se", "8f", 0.1888, 0.3911, 0.9384], ["O", "4e", 0, 0.4974, 0.25], ["O", "8f", 0.0747, 0.2286, 0.6891], ["O", "8f", 0.0754, 0.2236, 0.3363], ["O", "8f", 0.0753, 0.4259, 0.0149], ["O", "8f", 0.1407, 0.0221, 0.5307], ["O", "8f", 0.1485, 0.4957, 0.2866], ["O", "8f", 0.217, 0.2343, 0.813], ["O", "8f", 0.2339, 0.4373, 0.4515]], "relaxed_in": "r²SCAN", "starting_structure": "a measured one from the Crystallography Open Database"}, "ground_state": {"method": "r²SCAN", "program": "dft", "energy_above_hull_meV_per_atom": 0, "magnetic_order": "none"}, "notes_on_the_results": {"notes": ["Holes, whose edge lies at a point near k = (0.47, 0.42, −0.15): 2.66 mₑ along b, 8.38 at 2° from c and 92 at 2° from the normal to the bc plane, with a harmonic mean of 5.93. Their density-of-states mass, with all bands and valleys, is 9.06 mₑ. At the edge's own wavevector, the next band lies 0.09 eV lower. Among the states within 0.1 eV of the edge, that vertical distance falls to zero."], "on_the_method": {"known_error": "We have no test on bands as narrow as its electrons' and holes', whose masses depend strongly on the functional, and whose real carriers often hop as small polarons."}}, "run_times": {"this_property": ["r²SCAN single point with band energies, 6 runs (46 atoms, 15 k-points): from 9 s (bands at 2 k-points) to 3.0 min (bands at 320 k-points) on 16 vCPUs (AMD EPYC), summing to 8.8 min.", "BoltzTraP2, band interpolation and Boltzmann transport (46 atoms, 11 bands, 381 irreducible k-points): 4 s on 4 vCPUs (Intel Xeon).", "Together these used 2.3 vCPU-hours."]}}